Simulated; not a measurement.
{"formula": "MgNiGeO4", "space_group": "Imma", "property": "relaxed structure and formation energy", "method": {"name": "r²SCAN+U (U = 2.4 eV on Ni)", "program": "dft", "known_error": "On oxides and halides with a U in our tests, it missed measured formation enthalpies by 0.03 eV per atom and volumes by 1% on average. Its competing phases and elements may have used any of our builds. Put on one zero, their energies agreed within 0.13 meV per atom in nine of ten, but about one magnetic run in fifty ended in another state."}, "notes": ["A learned potential took the relaxation's first steps, and DFT finished it. No distortion of lower symmetry was looked for, except any that an order of spins or orbitals brings, so the crystal may be unstable against one.", "The hull is built from a list of measured and predicted phases of these elements, in the same method. Most of those were relaxed by a learned potential and then loosely by DFT, which in a few left the potential's cell as it was.", "The energies of the metals with a U, and of O₂, F₂ and Cl₂, each have a shift that is fitted to measured formation enthalpies.", "A label such as O1 counts that element's sites, in the structure's order.", "The formation energy is relative to hcp Mg, Ni's fitted energy, diamond Ge and O₂'s fitted energy.", "Its gap is called direct or indirect in the zone of the magnetic cell, which is twice as large as the crystal's primitive cell and folds its bands.", "In our tests on oxides of divalent Mn or Ni, the gap in r²SCAN with a U was mostly too narrow, by up to 1.8 eV.", "r²SCAN+U can choose the wrong magnetic order, or give one to a crystal that really has none."], "values": {"formation_energy_eV_per_atom": -2.085, "energy_above_hull_meV_per_atom": 43, "band_gap_eV": 2.56, "gap_is_direct": true, "least_direct_gap_eV": 2.56, "density_g_per_cm3": 5.06, "volume_Å3_per_atom": 10.3, "magnetic_order": "antiferromagnetic", "kind_of_order_is_decided_in_this_method": true, "net_moment_μB_per_formula_unit": 0.0, "dimensions_of_bonding": 3, "is_polar": false, "nearest_neighbours_Å": {"Ge–O": 1.85, "Mg–O": 1.95, "Ni–O": 2.04}, "neighbours": {"Mg": "4 O (2 at 1.95 and 2 at 2.01 Å) [MgO₄ tetrahedron, angles 104 to 111°]", "Ni": "6 O (4 at 2.04 and 2 at 2.09 Å) [NiO₆ octahedron, angles 80 to 100°]", "Ge": "6 O (2 at 1.85 and 4 at 1.96 Å) [GeO₆ octahedron, angles 83 to 97°]", "O1": "1 Ge at 1.85 Å, 1 Mg at 1.95 Å and 2 Ni at 2.04 Å", "O2": "2 Ge at 1.96 Å, 1 Mg at 2.01 Å and 1 Ni at 2.09 Å"}, "shortest_distances_of_other_pairs_Å": {"Ge–Ge": 2.92, "Ni–Ni": 2.94, "Ni–Ge": 2.95, "Mg–Ge": 3.38, "Mg–Ni": 3.41, "Mg–Mg": 3.5}, "lowest_mixture_of_other_formulas": [{"formula": "Mg2GeO4", "space_group": "Fd-3m", "share_of_atoms": 0.5, "formation_energy_eV_per_atom": -2.652, "structure_is_from": "the Materials Project"}, {"formula": "Ni2GeO4", "space_group": "Fd-3m", "share_of_atoms": 0.5, "formation_energy_eV_per_atom": -1.587, "structure_is_from": "the Materials Project"}], "energy_above_that_mixture_meV_per_atom": 34}, "structure": {"cell": {"a": 5.875, "b": 5.848, "c": 8.395}, "sites": [["Mg", "4e", 0, 0.25, 0.6369], ["Ni", "4c", 0.25, 0.25, 0.25], ["Ge", "4a", 0, 0, 0], ["O", "8h", 0, 0.0118, 0.2198], ["O", "8i", 0.2218, 0.25, 0.0016]], "relaxed_in": "r²SCAN+U (U = 2.4 eV on Ni)", "before_relaxation": {"source": "a guess, made by putting other elements into a known structure and scaling its cell", "space_group": "Imma", "cell": {"a": 5.893, "b": 6.074, "c": 8.36}, "sites": [["Mg", "4e", 0, 0.25, 0.6354], ["Ni", "4c", 0.25, 0.25, 0.25], ["Ge", "4a", 0, 0, 0], ["O", "8h", 0, 0.018, 0.2373], ["O", "8i", 0.234, 0.25, 0.0036]]}}, "notes_on_the_results": {"notes": ["Through its 4 O, Mg shares corners with 6 Ni and 6 Ge. Through its 6 O, Ni shares edges with 2 Ni and 4 Ge, and corners with 6 Mg. Through its 6 O, Ge shares edges with 4 Ni and 2 Ge, and corners with 6 Mg.", "The crystal lies 43 meV per atom above another structure of this formula, one from Alexandria in space group Imma too but with its atoms arranged differently. That structure has a formation energy of −2.129 eV per atom and 10.0 Å³ per atom, and is listed with 14 atoms in its primitive cell. On its own mesh of k-points, that structure's gap is 3.1 eV in r²SCAN+U (a full calculation may find another magnetic order, and a gap that differs by about 1 eV).", "Occupations of the d shells' natural orbitals, out of 1 for each spin, with U = 2.4 eV on Ni: Ni, majority 1.00 × 5 and minority 1.00, 0.99 × 2, 0.16, 0.15."]}, "run_times": {"relaxation_and_ground_state": ["The learned potential PET-OMat, first guess at the structure, which DFT may not use (14 atoms): 9 s on 4 vCPUs (AMD EPYC).", "r²SCAN+U single point, 11 runs: from 3 s (14 atoms, 48 k-points, light settings) to 20 s (28 atoms, 24 k-points, spin-polarised, light settings) on 4 vCPUs (AMD EPYC), summing to 95 s.", "r²SCAN+U single point, 3 runs (spin-polarised): from 8 s (28 atoms, 32 k-points, light settings) to 15 s (28 atoms, 150 k-points) on 16 vCPUs (AMD EPYC), summing to 33 s.", "r²SCAN+U relaxation (14 atoms, 72 k-points, spin-polarised, 8 steps): 11 s on 16 vCPUs (AMD EPYC).", "r²SCAN+U single point with band energies, 2 runs (28 atoms, 150 k-points, spin-polarised): 18 s (bands at 4 k-points) and 31 s (bands at 72 k-points) on 16 vCPUs (AMD EPYC).", "Together these used 32 vCPU-minutes."]}}